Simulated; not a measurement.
{"formula": "Mg2MnVN4", "space_group": "Pmn2_1", "property": "altermagnetism and spin splitting", "method": {"name": "r²SCAN", "program": "dft", "known_error": "Its classing of a given order agreed with a second analysis for all 137 antiferromagnets in our tests, so it is as sure as the calculated order and structure."}, "notes": ["These values belong to the calculated collinear order, which may well not be the real one, and another order would have others.", "In the calculated order, spins are opposed in all of the Mn–Mn pairs at 4.56 Å and in none at 4.96 Å. The real crystal's pattern can be another.", "The remaining notes are on the crystal's structure and ground state.", "r²SCAN can give a metal moments that are too large, or that the real one lacks, and can choose the wrong order."], "caution": "Some of these results are doubtful; see the notes after them.", "values": {"is_altermagnet": false, "largest_spin_moment_within_a_sphere_μB": 3.04, "best_other_order_less_best_altermagnet_meV_per_magnetic_atom": -0.4}, "structure": {"cell": {"a": 6.622, "b": 5.721, "c": 4.964}, "sites": [["Mg", "4b", 0.2498, 0.1718, 0], ["Mn", "2a", 0, 0.6681, 0.006], ["V", "2a", 0, 0.3384, 0.5152], ["N", "2a", 0, 0.3523, 0.8737], ["N", "2a", 0, 0.6398, 0.3911], ["N", "4b", 0.2353, 0.1875, 0.427]], "relaxed_in": "r²SCAN", "starting_structure": "a calculated one from the Alexandria database"}, "ground_state": {"method": "r²SCAN", "program": "dft", "energy_above_hull_meV_per_atom": 93, "magnetic_order": "antiferromagnetic", "kind_of_order_is_decided_in_this_method": false}, "notes_on_the_results": {"notes": ["It isn't an altermagnet, since a translation takes one spin's atoms to the other's, which makes the two spins' bands the same at every k-point. Of the orders that were searched, the best altermagnet lies within 4 meV per Mn of it, which is too close to rank. That compares the best order of each sort on the structure and k-points of the search's rougher runs, and so leaves out what each gains by relaxing.", "The remaining notes are on the crystal's structure and ground state.", "The magnetic order is undecided, since the lowest states are too close to rank with confidence.", "Without a U, r²SCAN may turn an insulating nitride with moments into a metal: in our tests HSE06 opened a gap of over 0.3 eV in 12 of 40 such metals."]}}